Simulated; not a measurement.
{"formula": "GeVSe3", "space_group": "P2_1/m", "property": "relaxed structure and formation energy", "method": {"name": "r²SCAN+rVV10", "program": "dft", "known_error": "On layered crystals in our tests, it missed measured formation enthalpies by 0.08 eV per atom and volumes by 1.9% on average. Its competing phases and elements may have used any of our builds. Put on one zero, their energies agreed within 0.13 meV per atom in nine of ten, but about one magnetic run in fifty ended in another state."}, "notes": ["A learned potential took the relaxation's first steps, and DFT finished it. No distortion of lower symmetry was looked for, except any that an order of spins or orbitals brings, so the crystal may be unstable against one.", "The hull is built from a list of measured and predicted phases of these elements, in the same method. Most of those were relaxed by a learned potential and then loosely by DFT, which in a few left the potential's cell as it was.", "In our tests the cohesive energies of 22 transition metals missed by 0.4 eV per atom on average, and a compound carries its elements' errors in proportion.", "A label such as Se1 counts that element's sites, in the structure's order.", "The formation energy is relative to diamond Ge, bcc V and trigonal Se.", "Our list of phases has no other structure of this formula, so none was compared.", "r²SCAN+rVV10 can give a metal moments that are too large, or that the real one lacks, and can choose the wrong order."], "caution": "Some of these results are doubtful; see the notes after them.", "values": {"formation_energy_eV_per_atom": -0.598, "energy_above_hull_meV_per_atom": 47, "cohesive_energy_eV_per_atom": 4.02, "band_gap_eV": 0.0, "states_at_fermi_level_per_eV_per_atom": 0.08, "unenhanced_sommerfeld_coefficient_mJ_per_K2_per_mol_of_atoms": 0.2, "density_g_per_cm3": 5.52, "volume_Å3_per_atom": 21.69, "magnetic_order": "antiferromagnetic", "kind_of_order_is_decided_in_this_method": true, "net_moment_μB_per_formula_unit": 0.0, "dimensions_of_bonding": 2, "is_polar": false, "nearest_neighbours_Å": {"Ge–Se": 2.46, "V–Se": 2.52}, "neighbours": {"Ge": "6 Se (3 at 2.46 to 2.50 and 3 at 2.81 to 2.92 Å)", "V": "6 Se at 2.52 to 2.61 Å [VSe₆ octahedron]", "Se1": "2 Ge at 2.46 Å and 1 V at 2.59 Å", "Se2": "1 Ge at 2.50 Å and 2 V at 2.52 Å", "Se3": "3 V (2 at 2.57 and 1 at 2.61 Å) and 3 Ge (1 at 2.81 and 2 at 2.92 Å)"}, "shortest_distances_of_other_pairs_Å": {"Ge–Ge": 3.57, "V–V": 3.57, "Ge–V": 3.76}, "lowest_mixture_of_other_formulas": [{"formula": "V3Se4", "space_group": "C2/m", "share_of_atoms": 0.467, "formation_energy_eV_per_atom": -1.055, "structure_is_from": "the Materials Project"}, {"formula": "GeSe2", "space_group": "I-42d", "share_of_atoms": 0.4, "formation_energy_eV_per_atom": -0.301, "structure_is_from": "the Materials Project"}, {"formula": "GeSe", "space_group": "R-3m", "share_of_atoms": 0.133, "formation_energy_eV_per_atom": -0.242, "structure_is_from": "Alexandria"}], "energy_above_that_mixture_meV_per_atom": 47}, "structure": {"cell": {"a": 6.62, "b": 3.568, "c": 9.182, "beta": 89.9}, "sites": [["Ge", "2e", 0.0672, 0.25, 0.2938], ["V", "2e", 0.4291, 0.25, 0.6631], ["Se", "2e", 0.1178, 0.25, 0.8346], ["Se", "2e", 0.4106, 0.25, 0.181], ["Se", "2e", 0.7456, 0.25, 0.4938]], "relaxed_in": "r²SCAN+rVV10", "before_relaxation": {"source": "a calculated one from the Alexandria database", "space_group": "P2_1/m", "cell": {"a": 6.725, "b": 3.581, "c": 9.56, "beta": 90.03}, "sites": [["Ge", "2e", 0.0606, 0.25, 0.2933], ["V", "2e", 0.4421, 0.25, 0.6432], ["Se", "2e", 0.1405, 0.25, 0.8231], ["Se", "2e", 0.4172, 0.25, 0.1972], ["Se", "2e", 0.7462, 0.25, 0.498]]}}, "notes_on_the_results": {"notes": ["The states at the Fermi level are averaged over about 0.1 eV. Its bands overlap so little that this average may be what gives it most of them, so they and the Sommerfeld coefficient are only rough.", "Through its 6 Se, Ge shares edges with 4 Ge and 5 V, and corners with 3 V. Through its 6 Se, V shares edges with 5 Ge and 4 V, and corners with 3 Ge.", "The strongest bonds, judged by their lengths, form layers, and the shortest contact between those is Se–Se at 3.73 Å.", "The GeSe in the mixture lies 29 meV per atom below a measured form, which is in space group Pnma (COD 1528768).", "It has no gap, as the valence and conduction bands overlap, by at least 0.06 eV.", "Its bands, in r²SCAN+rVV10, touch or overlap only slightly, and that functional can close a real gap."]}, "run_times": {"relaxation_and_ground_state": ["The learned potential PET-OMat, first guess at the structure, which DFT may not use (10 atoms): 10 s on 4 vCPUs (AMD EPYC).", "r²SCAN+rVV10 single point (10 atoms, 40 k-points, spin-polarised): 18 s on 4 vCPUs (Intel Xeon).", "r²SCAN+rVV10 single point, 14 runs (light settings): from 9 s (10 atoms, 192 k-points) to 56 s (20 atoms, 120 k-points, spin-polarised) on 16 vCPUs (Intel Xeon), summing to 5.3 min.", "r²SCAN+rVV10 relaxation, 4 runs (10 atoms, spin-polarised): from 32 s (396 k-points, 4 steps) to 2.2 min (168 k-points, 9 steps) on 16 vCPUs (Intel Xeon), summing to 4.8 min.", "r²SCAN+rVV10 single point with band energies, 3 runs (10 atoms, 400 k-points, spin-polarised): from 51 s (bands at 14 k-points) to 93 s (bands at 288 k-points) on 16 vCPUs (Intel Xeon), summing to 3.6 min.", "Together these used 3.7 vCPU-hours."]}}